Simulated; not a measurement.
{"series": "Wet etching by acetic acid, with 3 further water molecules: Si(OH)₃ bound to SiH₃ through a bridge", "what_changes": "the bridge", "about": "These values are gathered from the members' own records, and the series may have further members that aren't given here. A pair of members is compared in the methods that have both. The methods disagree on it if two put it in opposite orders, each by more than any stated margin, and it's otherwise too close to tell if one is within that margin. Signs are counted likewise. A percentage is null where the mean size is within the margin. Agreement between methods doesn't show that they're right.", "quantities": [{"quantity": "the free-energy barrier at 25 °C, in kJ/mol, as the largest rise from the separate reactants, their complex or an intermediate", "methods_and_checks": ["Each cluster is a free molecule, whose name gives the bond that breaks after a dash, or as atoms 1 and 2 of its SMILES, and one step's rate isn't a film's etch rate. The functionals' values are def2-TZVPD single points by PySCF 2.15.1, in SMD water unless another continuum is named, on B3LYP-D4's structures, which a learned potential proposed, and with B3LYP-D4's vibrations. Any CCSD(T) is Psi4 1.11's DLPNO, with MP2's correction to the basis limit and ωB97M-V's solvation. The separate reactants are the cluster alone, and the etchant with its waters, each at 1 mol/L but for water, which is pure. Every method's barrier is along the path whose top is the lowest found by ωB97M-V, though it may start from a minimum beside that path, and every method's highest free energy is on that same path, which needn't be the lowest by the other methods. These calculations missed their check against measurements. ωB97M-V's barriers are 13 kJ/mol (17%) off on average for molecules in water, and order 49 of 53 clearly different pairs rightly, but its differences are about as far off as the measured ones are large. Against films' etch rates it's 27 kJ/mol (30%) off for Si, Ge and their compounds, and 44 (54%) too low for metals' oxides. It orders only 24 of 35 clear pairs of films rightly, and wrongly makes nitride faster than silica in dilute HF, and Ge slower than Si in H₂O₂."], "members": [{"member": "Si(OH)₃–OSiH₃", "note": "Associative.", "ωB97M-V": 79.2, "PBE0-D3(BJ)": 79.9, "r²SCAN-D4": 73.5, "LC-ωPBE-D3(BJ)": 80.1, "ωB97M-V in C-PCM": 88.0}, {"member": "Si(OH)₃–NHSiH₃", "note": "Associative.", "ωB97M-V": 52.6, "PBE0-D3(BJ)": 46.3, "r²SCAN-D4": 42.2, "LC-ωPBE-D3(BJ)": 51.5, "ωB97M-V in C-PCM": 55.4}, {"member": "Si(OH)₃–N(SiH₃)₂", "note": "Associative.", "ωB97M-V": 80.5, "PBE0-D3(BJ)": 76.2, "r²SCAN-D4": 71.9, "LC-ωPBE-D3(BJ)": 79.7, "ωB97M-V in C-PCM": 83.3}], "agreement": {"margin": 4.0, "all methods": {"on_each_member's_sign": {"agree": 3, "disagree": 0}, "on_each_pair's_order": {"agree": 2, "disagree": 0, "too_close_to_tell": 1}}, "PBE0-D3(BJ) against ωB97M-V": {"on_each_member's_sign": {"agree": 3, "disagree": 0}, "on_each_pair's_order": {"agree": 2, "disagree": 0, "too_close_to_tell": 1}, "mean_difference": -3.3, "mean_absolute_difference_as_percent_of_the_mean_size": 5.3, "mean_absolute_difference_in_changes_between_members_as_percent_of_their_mean_size": 25.1}, "r²SCAN-D4 against ωB97M-V": {"on_each_member's_sign": {"agree": 3, "disagree": 0}, "on_each_pair's_order": {"agree": 2, "disagree": 0, "too_close_to_tell": 1}, "mean_difference": -8.23, "mean_absolute_difference_as_percent_of_the_mean_size": 11.6, "mean_absolute_difference_in_changes_between_members_as_percent_of_their_mean_size": 16.8}, "LC-ωPBE-D3(BJ) against ωB97M-V": {"on_each_member's_sign": {"agree": 3, "disagree": 0}, "on_each_pair's_order": {"agree": 2, "disagree": 0, "too_close_to_tell": 1}, "mean_difference": -0.333, "mean_absolute_difference_as_percent_of_the_mean_size": 1.3, "mean_absolute_difference_in_changes_between_members_as_percent_of_their_mean_size": 7.2}, "ωB97M-V in C-PCM against ωB97M-V": {"on_each_member's_sign": {"agree": 3, "disagree": 0}, "on_each_pair's_order": {"agree": 2, "disagree": 0, "too_close_to_tell": 1}, "mean_difference": 4.8, "mean_absolute_difference_as_percent_of_the_mean_size": 6.8, "mean_absolute_difference_in_changes_between_members_as_percent_of_their_mean_size": 21.5}}}, {"quantity": "the path's highest free energy above the separate reactants at 25 °C, in kJ/mol", "methods_and_checks": ["Each cluster is a free molecule, whose name gives the bond that breaks after a dash, or as atoms 1 and 2 of its SMILES, and one step's rate isn't a film's etch rate. The functionals' values are def2-TZVPD single points by PySCF 2.15.1, in SMD water unless another continuum is named, on B3LYP-D4's structures, which a learned potential proposed, and with B3LYP-D4's vibrations. Any CCSD(T) is Psi4 1.11's DLPNO, with MP2's correction to the basis limit and ωB97M-V's solvation. The separate reactants are the cluster alone, and the etchant with its waters, each at 1 mol/L but for water, which is pure. Every method's barrier is along the path whose top is the lowest found by ωB97M-V, though it may start from a minimum beside that path, and every method's highest free energy is on that same path, which needn't be the lowest by the other methods. These calculations missed their check against measurements. ωB97M-V's barriers are 13 kJ/mol (17%) off on average for molecules in water, and order 49 of 53 clearly different pairs rightly, but its differences are about as far off as the measured ones are large. Against films' etch rates it's 27 kJ/mol (30%) off for Si, Ge and their compounds, and 44 (54%) too low for metals' oxides. It orders only 24 of 35 clear pairs of films rightly, and wrongly makes nitride faster than silica in dilute HF, and Ge slower than Si in H₂O₂."], "members": [{"member": "Si(OH)₃–OSiH₃", "ωB97M-V": 79.2, "PBE0-D3(BJ)": 79.9, "r²SCAN-D4": 73.5, "LC-ωPBE-D3(BJ)": 80.1, "ωB97M-V in C-PCM": 88.0}, {"member": "Si(OH)₃–NHSiH₃", "ωB97M-V": 52.6, "PBE0-D3(BJ)": 46.3, "r²SCAN-D4": 42.2, "LC-ωPBE-D3(BJ)": 51.5, "ωB97M-V in C-PCM": 55.4}, {"member": "Si(OH)₃–N(SiH₃)₂", "ωB97M-V": 80.5, "PBE0-D3(BJ)": 76.2, "r²SCAN-D4": 71.9, "LC-ωPBE-D3(BJ)": 79.7, "ωB97M-V in C-PCM": 83.3}], "agreement": {"margin": 4.0, "all methods": {"on_each_member's_sign": {"agree": 3, "disagree": 0}, "on_each_pair's_order": {"agree": 2, "disagree": 0, "too_close_to_tell": 1}}, "PBE0-D3(BJ) against ωB97M-V": {"on_each_member's_sign": {"agree": 3, "disagree": 0}, "on_each_pair's_order": {"agree": 2, "disagree": 0, "too_close_to_tell": 1}, "mean_difference": -3.3, "mean_absolute_difference_as_percent_of_the_mean_size": 5.3, "mean_absolute_difference_in_changes_between_members_as_percent_of_their_mean_size": 25.1}, "r²SCAN-D4 against ωB97M-V": {"on_each_member's_sign": {"agree": 3, "disagree": 0}, "on_each_pair's_order": {"agree": 2, "disagree": 0, "too_close_to_tell": 1}, "mean_difference": -8.23, "mean_absolute_difference_as_percent_of_the_mean_size": 11.6, "mean_absolute_difference_in_changes_between_members_as_percent_of_their_mean_size": 16.8}, "LC-ωPBE-D3(BJ) against ωB97M-V": {"on_each_member's_sign": {"agree": 3, "disagree": 0}, "on_each_pair's_order": {"agree": 2, "disagree": 0, "too_close_to_tell": 1}, "mean_difference": -0.333, "mean_absolute_difference_as_percent_of_the_mean_size": 1.3, "mean_absolute_difference_in_changes_between_members_as_percent_of_their_mean_size": 7.2}, "ωB97M-V in C-PCM against ωB97M-V": {"on_each_member's_sign": {"agree": 3, "disagree": 0}, "on_each_pair's_order": {"agree": 2, "disagree": 0, "too_close_to_tell": 1}, "mean_difference": 4.8, "mean_absolute_difference_as_percent_of_the_mean_size": 6.8, "mean_absolute_difference_in_changes_between_members_as_percent_of_their_mean_size": 21.5}}}, {"quantity": "the free energy of the whole reaction with the neutral reagent, between separate molecules with no explicit water at 25 °C, in kJ/mol", "methods_and_checks": ["Each cluster is a free molecule, whose name gives the bond that breaks after a dash, or as atoms 1 and 2 of its SMILES, and one step's rate isn't a film's etch rate. The functionals' values are def2-TZVPD single points by PySCF 2.15.1, in SMD water unless another continuum is named, on B3LYP-D4's structures, which a learned potential proposed, and with B3LYP-D4's vibrations. Any CCSD(T) is Psi4 1.11's DLPNO, with MP2's correction to the basis limit and ωB97M-V's solvation. The separate reactants are the cluster alone, and the etchant with its waters, each at 1 mol/L but for water, which is pure.", "Against eight measured equilibria, ωB97M-V's net reactions are 28 kJ/mol (109%) too favourable for the four in which HF replaces a borate's OH, and 6 (47%) off on average for the rest."], "members": [{"member": "Si(OH)₃–OSiH₃", "ωB97M-V": 28.0, "PBE0-D3(BJ)": 29.9, "r²SCAN-D4": 28.5, "LC-ωPBE-D3(BJ)": 30.6, "CCSD(T)": 29.7, "ωB97M-V in C-PCM": 28.7}, {"member": "Si(OH)₃–NHSiH₃", "ωB97M-V": -14.1, "PBE0-D3(BJ)": -10.3, "r²SCAN-D4": -15.8, "LC-ωPBE-D3(BJ)": -9.5, "CCSD(T)": -13.8, "ωB97M-V in C-PCM": -18.3}, {"member": "Si(OH)₃–N(SiH₃)₂", "ωB97M-V": -16.4, "PBE0-D3(BJ)": -12.4, "r²SCAN-D4": -18.4, "LC-ωPBE-D3(BJ)": -10.2, "CCSD(T)": -16.8, "ωB97M-V in C-PCM": -18.8}], "agreement": {"margin": 4.0, "all methods": {"on_each_member's_sign": {"agree": 3, "disagree": 0}, "on_each_pair's_order": {"agree": 2, "disagree": 0, "too_close_to_tell": 1}}, "PBE0-D3(BJ) against ωB97M-V": {"on_each_member's_sign": {"agree": 3, "disagree": 0}, "on_each_pair's_order": {"agree": 2, "disagree": 0, "too_close_to_tell": 1}, "mean_difference": 3.23, "mean_absolute_difference_as_percent_of_the_mean_size": 16.6, "mean_absolute_difference_in_changes_between_members_as_percent_of_their_mean_size": 4.7}, "r²SCAN-D4 against ωB97M-V": {"on_each_member's_sign": {"agree": 3, "disagree": 0}, "on_each_pair's_order": {"agree": 2, "disagree": 0, "too_close_to_tell": 1}, "mean_difference": -1.07, "mean_absolute_difference_as_percent_of_the_mean_size": 7.2, "mean_absolute_difference_in_changes_between_members_as_percent_of_their_mean_size": 5.6}, "LC-ωPBE-D3(BJ) against ωB97M-V": {"on_each_member's_sign": {"agree": 3, "disagree": 0}, "on_each_pair's_order": {"agree": 2, "disagree": 0, "too_close_to_tell": 1}, "mean_difference": 4.47, "mean_absolute_difference_as_percent_of_the_mean_size": 22.9, "mean_absolute_difference_in_changes_between_members_as_percent_of_their_mean_size": 8.1}, "CCSD(T) against ωB97M-V": {"on_each_member's_sign": {"agree": 3, "disagree": 0}, "on_each_pair's_order": {"agree": 2, "disagree": 0, "too_close_to_tell": 1}, "mean_difference": 0.533, "mean_absolute_difference_as_percent_of_the_mean_size": 4.1, "mean_absolute_difference_in_changes_between_members_as_percent_of_their_mean_size": 4.7}, "ωB97M-V in C-PCM against ωB97M-V": {"on_each_member's_sign": {"agree": 3, "disagree": 0}, "on_each_pair's_order": {"agree": 2, "disagree": 0, "too_close_to_tell": 1}, "mean_difference": -1.97, "mean_absolute_difference_as_percent_of_the_mean_size": 12.5, "mean_absolute_difference_in_changes_between_members_as_percent_of_their_mean_size": 11.0}}}]}